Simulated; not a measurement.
{"fragment": "MoOBr", "formula": "MoOBr", "face": "Mo(321)", "about": "Part of a network of reactions for the thermal atomic layer deposition of Mo on itself. The slab was cut from the crystal at rev-vdW-DF2's lattice (a = 3.149 Å), and is 8.2 Å thick, with its lowest 45% of atoms held. It has narrow (110) terraces, between close-packed steps. In rev-vdW-DF2's tests of this slab with Cl, CO and an adatom, a finer k-mesh than the energies' moved an energy of adsorption by up to 0.02 eV (0.9%), a wider cell (where the site was the same) by 0.010 eV (0.5%), and more held layers by 0.007 eV (0.4%), where the percentages are of those energies' mean size.", "method": "Plane-wave PAW DFT. rev-vdW-DF2 made the structures and vibrations, from starts that learned potentials proposed, and r²SCAN+rVV10, optB88-vdW and RPBE are single points on those structures. optB88-vdW is close kin to rev-vdW-DF2, so their agreement shows little, and RPBE has no dispersion, so it binds large fragments too weakly. A star marks what is adsorbed. Each fragment is alone in its cell on a clean face, where a film that grows is crowded and rough. Energies are electronic, with no zero-point energy unless they say so. The slab is Mo66, with its lowest 30 atoms held, in a cell of 1.11 nm² by 22.5 Å, with a dipole correction. Its k-mesh is 2×2 shifted for structures and 3×3 for energies, which are extrapolated from a Gaussian smearing of 0.2 eV. Each energy had a search for lower electronic states. rev-vdW-DF2's also tested for a magnet, and the other methods have spin only where it found one. Free molecules and solids were relaxed in rev-vdW-DF2 too, in cells and meshes of their own, and each method has one cutoff for them and the slab. Atoms count as bonded within 1.22 times the sum of their covalent radii plus 0.1 Å, and hollows of different stacking aren't told apart. Wavenumbers are with the slab held still, so by the reduced mass the stretch of a bond to one of its atoms is too low, by up to about half where that atom is much the lighter.", "search": "The learned potential PET-MAD relaxed 112 starts, which were made by docking it at random sites. It then tried 64 changes to the lowest. Another learned potential relaxed 144 more starts. DFT relaxed 5 of the proposed structures.", "known_errors": ["Against 9 binding energies of H, O and small molecules on Ru, Rh and Ir, derived from measurements, the mean absolute error was 0.33 eV (29% of the mean size) in rev-vdW-DF2, 0.49 (43%) in r²SCAN+rVV10, 0.33 (29%) in optB88-vdW and 0.29 (25%) in RPBE. In rev-vdW-DF2, all of them were too strong. RPBE's error is mostly that of NH₃ and two alkanes, which it binds too weakly or not at all. In rev-vdW-DF2, 7 differences between them of over 0.2 eV (0.61 on average) were 25% off, and 100% had the right sign. So rev-vdW-DF2 missed our pass mark (0.2 eV and 25%, with differences under 50% off and 85% right in sign). Trends between faces are barely tested. No measured case had a halogen, a precursor or a large ligand, or was on Mo or a compound.", "In all 26 whole reactions that were checked against tabulated enthalpies (of metal halides, carbonyls and RuO₄), all four methods put the way from the gaseous precursor to the film too far uphill, by a mean 1.6 to 1.9 eV a molecule (47% to 57% of the mean size). Their spread doesn't show this error, and how it's shared among the steps is unknown.", "A random 75 early fragments were searched again, about three times as hard and from another seed. In rev-vdW-DF2 that found a state over 0.1 eV lower (3% of a mean formation energy) in 6 of them, by at most 0.8 eV. The larger ones among them had had about 50 to 65 starts on PET-MAD, where later ones have 112."], "first_starts_that_became_something_else_on_PET-MAD": {"MoO* + Br*": 13, "Mo* + Br* + O*": 2, "MoBr* + O*": 1}, "adsorption_energy_eV": {"reaction": "MoOBr(g) → MoOBr*", "unpaired_electrons_in_the_gas": 3, "rev-vdW-DF2": -7.09, "r²SCAN+rVV10": -7.17, "optB88-vdW": -6.94, "RPBE": -5.55, "range": "1.62 eV, 24% of their mean size (0.23 eV without RPBE)", "signs": "agree"}, "formation_energy_eV": {"reaction": "Mo(solid) + HBr(g) + H2O(g) → MoOBr* + 1.5 H2(g)", "rev-vdW-DF2": -3.7, "r²SCAN+rVV10": -3.97, "optB88-vdW": -3.83, "RPBE": -2.88, "range": "1.09 eV, 30% of their mean size (0.27 eV without RPBE)", "signs": "agree"}, "desorption": {"about": "Whole, by detailed balance with an ideal gas, assuming that every collision sticks with no barrier, on 15 sites a nm². It may react sooner. The adsorbate's atoms vibrate harmonically on a rigid slab, with imaginary modes and those under 50 cm⁻¹ raised to that, which understates the entropy of what is loosely bound.", "°C": [200, 300, 400], "rev-vdW-DF2_zero_point_change_on_adsorbing_eV": 0.04, "free_energy_of_adsorption_at_10_Pa_eV": {"rev-vdW-DF2": [-5.61, -5.31, -5.02], "r²SCAN+rVV10": [-5.68, -5.38, -5.09], "optB88-vdW": [-5.45, -5.16, -4.86], "RPBE": [-4.07, -3.77, -3.48]}, "log10_rate_constant_per_s": {"rev-vdW-DF2": [-56.0, -43.0, -33.9], "r²SCAN+rVV10": [-56.7, -43.6, -34.4], "optB88-vdW": [-54.3, -41.6, -32.7], "RPBE": [-39.6, -29.5, -22.4], "range": [17.1, 14.1, 12.0], "range_without_RPBE": [2.4, 2.0, 1.7]}}, "in_rev-vdW-DF2": {"bonded": "Mo to 6 Mo; Br to 2 Mo; O to 2 Mo", "bonds_to_the_slab_Å": {"Mo1–Mo(s)": [2.47, 2.65, 2.79, 3.0, 3.02, 3.05], "Br2–Mo(s)": [2.75, 2.8], "O3–Mo(s)": [2.02, 2.07]}, "own_bonds_Å": {"Mo1–Br2": 2.66, "Mo1–O3": 2.01}, "bader_charge_e": -1.16, "bader_charges_e": {"Mo1": 0.47, "Br2": -0.54, "O3": -1.09}, "work_function_eV": {"clean": 4.45, "with_it": 4.45}, "d_band_centre_of_the_bonded_atoms_when_clean_eV": -0.19, "largest_move_of_a_slab_atom_Å": 0.13, "wavenumbers_cm-1": "40 81 115 123 166 188 325 404 505", "poses_and_their_eV_above_it_on_the_structures_mesh": [["Mo to 6 Mo; Br to 2 Mo; O to 2 Mo", 0.0], ["Mo to 6 Mo; Br to 1 Mo; O to 2 Mo", 0.05], ["Mo to 5 Mo; Br to 3 Mo; O to 2 Mo", 0.53]], "structure_Å": "Mo1 0.00 0.00 0.80; Br2 1.95 1.38 1.98; O3 -1.50 -1.16 1.46; Mo(s) -0.90 0.18 -1.49; Mo(s) 1.15 -1.72 -1.40; Mo(s) 2.09 0.68 -0.68; Mo(s) 0.02 2.58 -0.73; Mo(s) -2.91 -0.61 0.12; Mo(s) -0.85 -2.55 0.06; Mo(s) 3.00 3.09 0.03"}, "doubts": ["Some of these results are doubtful; see the notes after them."], "notes_on_the_results": {"doubts": ["In DFT 2 of its 5 starts didn't stay whole, and the lowest of those became MoO* + Br*, so this minimum may be a high and short-lived one, whose energy is no guide to how strongly the face binds it."]}, "run_times": ["a search for a fragment's poses with the learned potential PET-MAD (69 atoms): 299 s on 16 vCPUs (AMD EPYC).", "relaxations with a learned potential, and not DFT (69 atoms): 30 s on one shared H100.", "rev-vdW-DF2 relaxation of a slab, 6 runs (66 to 69 atoms): 29 to 244 s each on 16 vCPUs (AMD EPYC, Intel Xeon).", "rev-vdW-DF2 single point on a slab, with a search for lower electronic states, 4 runs (66 to 69 atoms): 15 to 485 s each on 16 vCPUs (AMD EPYC, Intel Xeon).", "r²SCAN+rVV10 single point on a slab, with a search for lower electronic states, 2 runs (66 to 69 atoms): 109 to 120 s each on 16 vCPUs (AMD EPYC).", "optB88-vdW single point on a slab, with a search for lower electronic states, 2 runs (66 to 69 atoms): 31 to 46 s each on 16 vCPUs (AMD EPYC).", "RPBE single point on a slab, with a search for lower electronic states, 2 runs (66 to 69 atoms): 29 to 39 s each on 16 vCPUs (AMD EPYC).", "rev-vdW-DF2 force constants of an adsorbate by finite differences in the DFT code (69 atoms): 206 s on 16 vCPUs (AMD EPYC)."]}